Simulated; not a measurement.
{"formula": "Y4SiSe3", "space_group": "I4/mmm", "property": "band gap", "method": {"name": "HSE06, without phonons or spin–orbit coupling", "program": "dft", "known_error": "In our tests HSE06 closed several narrow gaps, of up to 0.3 eV, and an optical one of 0.75 eV. A zero can also be false where the real crystal has a lower symmetry."}, "notes": ["The calculation keeps the crystal's symmetry, so it could miss a gap that needs orbitals or charges to order, or atoms to pair."], "values": {"band_gap_eV": 0.0}, "structure": {"cell": {"a": 5.776, "c": 11.647}, "sites": [["Y", "4c", 0, 0.5, 0], ["Y", "4e", 0, 0, 0.24], ["Si", "2a", 0, 0, 0], ["Se", "2b", 0, 0, 0.5], ["Se", "4d", 0, 0.5, 0.25]], "relaxed_in": "r²SCAN", "starting_structure": "a calculated one, made by putting other elements into a structure from the Materials Project or the Crystallography Open Database and relaxing it with the learned potential PET-OMat"}, "ground_state": {"method": "r²SCAN", "program": "dft", "energy_above_hull_meV_per_atom": 0, "band_gap_eV": 0.0, "magnetic_order": "none"}, "run_times": {"this_property": ["HSE06 single point with band energies (8 atoms, 75 k-points, bands at 5 k-points): 14 s on 16 vCPUs (AMD EPYC)."]}}